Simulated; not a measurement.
{"formula": "Ba3Au4Al4", "space_group": "I-43m", "property": "Mössbauer parameters", "of": {"nucleus": "197Au"}, "method": {"name": "r²SCAN", "program": "dft", "known_error": "Those of linear gold(I) were 11 to 38% too small, and those of square-planar gold(III) up to 1.9 mm/s off, most of all where the measured one is near zero."}, "notes": ["Spin–orbit coupling is left out, which can move the gradients at and beside Au. In our tests it moved some heavy elements' by next to nothing, and Bi's in Bi₂Se₃ by over half.", "The line was fitted to shifts from −1.47 to +2.45 mm/s, so one outside that range may be further off."], "caution": "The crystal's structure or ground state is in some doubt; see the notes after the results.", "structure": {"cell": {"a": 8.208}, "sites": [["Ba", "6b", 0, 0.5, 0.5], ["Au", "8c", 0.1876, 0.1876, 0.1876], ["Al", "8c", 0.3698, 0.3698, 0.3698]], "relaxed_in": "r²SCAN", "starting_structure": "a calculated one from the Alexandria database"}, "values": {"sites": {"Au": {"isomer_shift_mm_per_s": null, "quadrupole_splitting_mm_per_s": -2.46, "Vzz_1e21_V_per_m2": -23.2, "asymmetry": 0, "Vzz_axis": "along ⟨111⟩ (towards a neighbouring Al)"}}}, "ground_state": {"method": "r²SCAN", "program": "dft", "energy_above_hull_meV_per_atom": 58, "magnetic_order": "none"}, "notes_on_the_results": {"notes": ["The parameters are for atoms at rest. Velocities are for the γ ray of 77.3 keV. The splitting has the sign of eQVzz, for the ground level's tabulated quadrupole moment Q of +547 mb (Stone, IAEA, INDC(NDS)-0833, 2021).", "At Au the isomer shift comes out as +5.36 mm/s.", "By Löwdin's projections in the DFT code, Au's d orbitals hold 9.59 electrons, and dxy + dx²−y² − (dxz + dyz)/2 − dz² is +0.08, with z along the axis of Vzz. These counts move charge from anions to cations, so they compare only between sites with like neighbours, and to about 0.03 electron. A positive imbalance makes Vzz more positive, but uneven p orbitals, which aren't counted, often outweigh it.", "The isomer shift is against a source in Pt, from the density at the nucleus by a straight line that is fitted to the measured shifts of 12 sites. It misses those by nearly a fifth of their range, so the shift isn't given as a value.", "The remaining notes are on the crystal's structure and ground state.", "Another structure of this formula, one built by analogy with a form of Ba₃Pt₄Al₄, in space group Cmcm, lies 50 meV per atom below the crystal."]}, "run_times": {"this_property": ["r²SCAN single point with electric field gradients (11 atoms, 9×9×9 k-mesh): 32 s on 4 vCPUs (Intel Xeon).", "r²SCAN single point with electric field gradients on a coarser k-mesh as a check (11 atoms, 7×7×7 k-mesh): 22 s on 4 vCPUs (Intel Xeon).", "r²SCAN single point (11 atoms, 7×7×7 k-mesh): 9 s on 4 vCPUs (AMD EPYC).", "Together these used 4.2 vCPU-minutes."]}}